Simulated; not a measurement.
{"formula": "Ba6Mg7H26", "space_group": "Immm", "property": "large polarons", "method": {"name": "r²SCAN, by Fröhlich's model and Feynman's solution of it, from the band masses, the Born charges and the vibrations at Γ", "program": "dft", "known_error": "In our tests on six simple semiconductors and halides, the electrons' coupling lay within 20% of the value that follows from measurements in five (listed by Devreese, arXiv:cond-mat/0004497) and was half of it in CuCl (whose measured phonon we took from memory), and holes, edges of d or f bands and compounds of Pb, Bi or Po weren't tested."}, "notes": ["Masses are in electron masses, at the polar phonons' energy from each band edge, and α is the Fröhlich coupling. The model leaves out short-range forces, which can trap a carrier whatever its α.", "Here k is in the reciprocal vectors of the cell that is given.", "The remaining notes are on the crystal's structure and ground state.", "The gap in r²SCAN is typically 20 to 30% too narrow, by our tests."], "values": {"electron_frohlich_coupling": 2.2, "electron_polaron_binding_meV": 222, "electron_polaron_mass_m_e": null, "hole_frohlich_coupling": 3.49, "hole_polaron_binding_meV": 357, "hole_polaron_mass_m_e": null, "mean_longitudinal_polar_phonon_meV": 98}, "structure": {"cell": {"a": 5.779, "b": 11.901, "c": 14.907}, "sites": [["Ba", "4i", 0, 0, 0.144], ["Ba", "8l", 0, 0.2407, 0.3525], ["Mg", "2b", 0, 0.5, 0.5], ["Mg", "4f", 0.2546, 0.5, 0], ["Mg", "4g", 0, 0.2415, 0], ["Mg", "4j", 0.5, 0, 0.2813], ["H", "4i", 0, 0, 0.4108], ["H", "4j", 0.5, 0, 0.129], ["H", "4j", 0.5, 0, 0.4132], ["H", "8l", 0, 0.2244, 0.127], ["H", "8n", 0.2497, 0.1147, 0], ["H", "8n", 0.2645, 0.3378, 0], ["H", "16o", 0.2311, 0.3878, 0.2455]], "relaxed_in": "r²SCAN", "starting_structure": "a calculated one from the Materials Project"}, "ground_state": {"method": "r²SCAN", "program": "dft", "energy_above_hull_meV_per_atom": 0, "magnetic_order": "none"}, "notes_on_the_results": {"notes": ["ε∞ is 4.11 and ε₀ is 13.8, and 1/ε∞ − 1/ε₀, as a mean over directions, is 0.171. The longitudinal polar modes that screen most lie between 27 and 153 meV. One mean stands for them only roughly.", "Electrons, at a point near k = (0, 0.53, 0): the conductivity mass is 1.0, and α uses ⟨√m⟩² = 1.1. Summed over the polar modes, α is 2.20, and with a mean phonon of 98 meV the length √(ħ/2mω) is 6.0 Å. The polaron is bound by 222 meV, and its mass is 1.7. With the band's anisotropy, the coupling adds to the polaron's mass, to first order, as α = 2.55 would in a round band. By direction and band, the masses run from about 0.59 to 7.1 or more, so one mass stands for them only roughly. The band is no ellipsoid, and by a rough estimate its warping could change the polaron's mass by over a fifth. So the polaron's mass counts as no value.", "Holes, at a point near k = (0.56, 0.2, 0): the conductivity mass is 2.2, and α uses ⟨√m⟩² = 2.7. Summed over the polar modes, α is 3.49, and with a mean phonon of 97 meV the length √(ħ/2mω) is 3.8 Å. The polaron is bound by 357 meV, and its mass is 6.7. With the band's anisotropy, the coupling adds to the polaron's mass, to first order, as α = 5.01 would in a round band. By direction and band, the masses run from about 0.76 to 9.9 or more, so one mass stands for them only roughly. So heavy a carrier, with so short a length, may really be a small polaron, which this model doesn't describe. The band is no ellipsoid, and by a rough estimate its warping could change the polaron's mass by over a fifth. So the polaron's mass counts as no value.", "Each band within 0.12 eV of an edge is calculated out to 0.4 Å⁻¹ from it, and interpolated smoothly between the calculated directions. The conductivity mass is from the carriers' mean squared speed in those bands, by Boltzmann's weights. Their kT is set to two fifths of the phonons' energy, so that a parabolic band's current would be carried at that energy.", "For the coupling and the range of masses, a band is taken as a parabola in each direction, which understates α and the polaron's mass where it flattens further out. Where it doesn't reach the phonons' energy, the parabola is fitted where it comes nearest to that, and is rough. In the coupling, a split-off band counts by its Boltzmann factor at 300 K, or is left out if it's over 0.04 eV away and flat in some direction. A polaron's mass is the conductivity mass times the factor that Feynman's whole solution gives for the ellipsoid that best fits its band."]}, "run_times": {"this_property": ["r²SCAN DFPT Γ-point phonons, permittivity and Born charges with their ground state (39 atoms, 24 k-points, further k-points of its own for the field's response): 98 s on 16 vCPUs (Intel Xeon).", "r²SCAN single point with band energies, 2 runs (39 atoms, 24 k-points): 14 s (bands at 197 k-points) and 22 s (bands at 98 k-points) on 16 vCPUs.", "r²SCAN single point with band energies (39 atoms, 24 k-points, bands at 1 k-point): 17 s on 4 vCPUs (Intel Xeon).", "r²SCAN single point with band energies (39 atoms, 24 k-points, bands at 169 k-points): 87 s on 16 vCPUs (Intel Xeon).", "Together these used 60 vCPU-minutes."]}}